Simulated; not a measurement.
{"formula": "Fe2CoB2", "space_group": "Immm", "property": "optical response and colour of a metal", "method": {"name": "r²SCAN", "program": "dft", "known_error": "In our tests on 21 metals, its reflectance near 633 nm missed the measured one by 4 percentage points in the median, but by 19 to 28 in copper, TiN and AuAl₂, and in an earlier test by 38 in VN."}, "notes": ["The spectrum is that of independent particles, without local fields or spin–orbit coupling. The free electrons' damping isn't calculated, but taken as 0.1 eV. The transitions between bands are smeared by 0.1 eV, and their lifetimes, which would smooth peaks and dips, are left out.", "A reflectance is a flat surface's at normal incidence, and the colour is that of its mirror reflection in daylight. They and ε are means over polarisations. The film is free-standing and has that mean ε, and the sunlight is AM1.5G. The sphere is far smaller than the wavelength, and a value for a range is a mean over photon energy.", "These are the figures of the magnetic order that is given, and can change much with that order. The plasma energy and colour can be far off if the moments are false.", "The lowest plasmon is taken as the first energy at which ε₁ rises through zero with an ε₂ under 2, or under 5 if that zero is sharp. The strongest peak of energy loss can lie far higher. Over 8 eV ε₁ often grazes zero, so the plasmon can be many eV wide, and another zero could have counted. Its energy hasn't been tested against measurement.", "The remaining notes are on the crystal's structure and ground state.", "r²SCAN puts the magnetic metals Cr, Fe and Co too low in energy beside many of their compounds, so one that has been made can seem unstable, most of all where that element is among its competing phases.", "r²SCAN can give a metal moments that are too large, or that the real one lacks, and can choose the wrong order."], "structure": {"cell": {"a": 3.057, "b": 4.369, "c": 6.496}, "sites": [["Fe", "4i", 0, 0, 0.2984], ["Co", "2b", 0, 0.5, 0.5], ["B", "4g", 0, 0.2987, 0]], "relaxed_in": "r²SCAN", "starting_structure": "a calculated one from the Alexandria database"}, "values": {"unscreened_plasma_energy_of_free_electrons_eV": 5.19, "least_unscreened_plasma_energy_over_polarisations_eV": 4.48, "polarisation_of_plasmon_and_onset": "along a", "lowest_plasmon_eV": 23.45, "interband_onset_eV": null, "reflectance_percent": {"450 nm": 51, "550 nm": 55, "633 nm": 57, "650 nm": 57}, "permittivity_at_633_nm": {"ε1": -2.3, "ε2": 21}, "interband_ε2": {"0.5 eV": 45, "0.75 eV": 44, "1 eV": 34, "1.25 eV": 26, "1.5 eV": 25, "2 eV": 20, "3 eV": 14, "5 eV": 9.5}, "plasmonic_quality_−ε1/ε2_at_633_nm": 0.11, "colour_CIELAB": {"L*": 79, "a*": 1, "b*": 4, "C*": 4}, "sunlight_absorbed_by_an_opaque_piece_percent": 40, "daylight_through_a_10_nm_film_percent": 23, "width_of_hyperbolic_range_eV": 0.0, "absorption_of_a_small_sphere_in_water_um2_per_um3": {"400 to 700 nm": 15, "700 to 1350 nm": 5.1}, "mean_interband_ε2_from_800_to_2500_nm": 34}, "ground_state": {"method": "r²SCAN", "program": "dft", "energy_above_hull_meV_per_atom": 89, "magnetic_order": "ferromagnetic"}, "notes_on_the_results": {"notes": ["The free electrons' plasma energy is 5.19 eV (5.8 along a, 5.2 along b and 4.5 along c). The plasmon is given for light polarised along a, where the crystal conducts best. That polarisation's ε₁ first rises through zero at 4.61 eV, but with an ε₂ of 7.3 that is too damped to count as a plasmon. The lowest zero that is sharp, or has little loss, is the plasmon at 23.45 eV.", "For light polarised along a, the ε₂ of the transitions between bands is already over 1 at 0.3 eV, the lowest energy that is looked at, so no onset is given. A clear window, in which it stays under 1 just above the plasmon, is looked for only where the plasmon lies under 5 eV.", "At 633 nm, depending on the polarisation, it reflects 58% along a, 54% along b and 57% along c, a contrast of 4 points.", "The absorption of a small sphere of it in water has no strong, clear peak between 0.5 and 5 eV, but rises to 48 μm² per μm³ by 5 eV. The sphere's plasmon needs ε₁ near −3.5 and a small ε₂.", "From 5.04 eV to 6.37 eV, ε₁ is negative for one polarisation and positive for another, and that is the widest of several such stretches. But to count as hyperbolic it has to be larger in size than ε₂ in both, and no such range is 0.05 eV wide. Within that stretch it comes nearest at 5.50 eV, where ε is −0.40 + 7.4i along a, 0.85 + 8.0i along b and −1.6 + 8.0i along c."]}, "run_times": {"this_property": ["r²SCAN single point with independent-particle optics (5 atoms, 2,048 k-points, 1,024-point k-mesh for the optics, 64 bands, k·p interpolation between the k-points, spin-polarised): 1.8 min on 4 vCPUs (AMD EPYC)."]}}